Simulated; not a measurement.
{"series": "Fluorite oxides with 2 Mg on cation sites and 2 anion vacancies, in a cell of 32 formula units, as a (001) film at -2% strain", "what_changes": "the host", "about": "These values are gathered from the members' own records, and the series may have further members that aren't given here. A pair of members is compared in the methods that have both. The methods disagree on it if two put it in opposite orders, each by more than any stated margin, and it's otherwise too close to tell if one is within that margin. Signs are counted likewise. A percentage is null where the mean size is within the margin. Agreement between methods doesn't show that they're right.", "quantities": [{"quantity": "the monoclinic (P2₁/c) phase's energy over that of the polar phase in the film's named orientation, in meV per formula unit", "methods_and_checks": ["DFT, from structures that the learned potential PET-MAD proposed. Each semilocal functional has its own relaxations, and any other method is a single point on those of r²SCAN+rVV10. A film is a bulk cell, strained from its own composition's stress-free polar phase. This phase takes its lowest orientation on that plane in r²SCAN+rVV10, while the polar one that it's set against isn't turned. The other methods mostly keep that orientation, which needn't be their lowest. The nearest checks against measurements follow, for r²SCAN+rVV10. The tetragonal phase's energy over the monoclinic's at 0 K, against the heats of that change in hot HfO2 and ZrO2: 28% too high on 2 values (mark 30%); the change is 98% off. This missed our marks. Whether the dopants with which one lab found a high remanent polarisation (Y, La, Sr, Ba, Nd, Sm and Er) favour polar over monoclinic HfO2, at 6.25%, more than those with a low one (Al, Ga, In, Mg, Co and Ni): 42 of 42 pairs go the right way. This met our marks. The order within either group wasn't tested. Which way HfO2's phases move with more Y, Sr, Ba, Mg or Ce, against experiment: 5 of 6 go the right way. This met our marks. The wrong one is Mg's."], "members": [{"member": "Hf0.5Zr0.5O2", "r²SCAN": -44.1, "PBEsol": -42.9, "LDA": -29.3, "HSE06": -52.3}, {"member": "HfO2", "r²SCAN": -51.8, "PBEsol": -49.5, "LDA": -38.4, "HSE06": -56.5}, {"member": "ZrO2", "note": "No value, as the polar phase distorted past our own limits for counting it as that phase, or changed its variant."}]}, {"quantity": "the tetragonal (P4₂/nmc) phase's energy over that of the polar phase in the film's named orientation, in meV per formula unit", "methods_and_checks": ["DFT, from structures that the learned potential PET-MAD proposed. Each semilocal functional has its own relaxations, and any other method is a single point on those of r²SCAN+rVV10. A film is a bulk cell, strained from its own composition's stress-free polar phase. This phase takes its lowest orientation on that plane in r²SCAN+rVV10, while the polar one that it's set against isn't turned. The other methods mostly keep that orientation, which needn't be their lowest. The nearest checks against measurements follow, for r²SCAN+rVV10. The tetragonal phase's energy over the monoclinic's at 0 K, against the heats of that change in hot HfO2 and ZrO2: 28% too high on 2 values (mark 30%); the change is 98% off. This missed our marks. Whether the dopants with which one lab found a high remanent polarisation (Y, La, Sr, Ba, Nd, Sm and Er) favour polar over monoclinic HfO2, at 6.25%, more than those with a low one (Al, Ga, In, Mg, Co and Ni): 42 of 42 pairs go the right way. This met our marks. The order within either group wasn't tested. Which way HfO2's phases move with more Y, Sr, Ba, Mg or Ce, against experiment: 5 of 6 go the right way. This met our marks. The wrong one is Mg's."], "members": [{"member": "Hf0.5Zr0.5O2", "r²SCAN": -3.8, "PBEsol": -9.8, "LDA": -22.7, "HSE06": -9.7}, {"member": "HfO2", "note": "Its own record lists a doubt. The cell that is listed as tetragonal is so only on average. It has distorted with the cell's own period, and only 53% of the Hf and Zr that could have eight bonds keep them. An undistorted tetragonal phase would lie higher.", "r²SCAN": 7.3, "PBEsol": 1.7, "LDA": -7.0, "HSE06": -3.1}, {"member": "ZrO2", "note": "No value, as the polar phase distorted past our own limits for counting it as that phase, or changed its variant."}]}, {"quantity": "the best-oriented polar phase's energy over that of the polar phase in the film's named orientation, in meV per formula unit", "methods_and_checks": ["DFT, from structures that the learned potential PET-MAD proposed. Each semilocal functional has its own relaxations, and any other method is a single point on those of r²SCAN+rVV10. A film is a bulk cell, strained from its own composition's stress-free polar phase. This phase takes its lowest orientation on that plane in r²SCAN+rVV10, while the polar one that it's set against isn't turned. The other methods mostly keep that orientation, which needn't be their lowest. The nearest checks against measurements follow, for r²SCAN+rVV10. The tetragonal phase's energy over the monoclinic's at 0 K, against the heats of that change in hot HfO2 and ZrO2: 28% too high on 2 values (mark 30%); the change is 98% off. This missed our marks. Whether the dopants with which one lab found a high remanent polarisation (Y, La, Sr, Ba, Nd, Sm and Er) favour polar over monoclinic HfO2, at 6.25%, more than those with a low one (Al, Ga, In, Mg, Co and Ni): 42 of 42 pairs go the right way. This met our marks. The order within either group wasn't tested. Which way HfO2's phases move with more Y, Sr, Ba, Mg or Ce, against experiment: 5 of 6 go the right way. This met our marks. The wrong one is Mg's."], "members": [{"member": "Hf0.5Zr0.5O2", "r²SCAN+rVV10": -25.5, "r²SCAN": -25.1, "PBEsol": -24.5, "LDA": -24.9, "HSE06": -29.0}, {"member": "HfO2", "r²SCAN+rVV10": -26.3, "r²SCAN": -25.9, "PBEsol": -25.2, "LDA": -25.9, "HSE06": -34.3}, {"member": "ZrO2", "note": "No value, as the polar phase distorted past our own limits for counting it as that phase, or changed its variant."}], "agreement": {"margin": 2.0, "all methods": {"on_each_member's_sign": {"agree": 2, "disagree": 0}, "on_each_pair's_order": {"agree": 0, "disagree": 0, "too_close_to_tell": 1}}, "r²SCAN against r²SCAN+rVV10": {"on_each_member's_sign": {"agree": 2, "disagree": 0}, "on_each_pair's_order": {"agree": 0, "disagree": 0, "too_close_to_tell": 1}, "mean_difference": 0.4, "mean_absolute_difference_as_percent_of_the_mean_size": 1.5, "mean_absolute_difference_in_changes_between_members_as_percent_of_their_mean_size": null}, "PBEsol against r²SCAN+rVV10": {"on_each_member's_sign": {"agree": 2, "disagree": 0}, "on_each_pair's_order": {"agree": 0, "disagree": 0, "too_close_to_tell": 1}, "mean_difference": 1.05, "mean_absolute_difference_as_percent_of_the_mean_size": 4.1, "mean_absolute_difference_in_changes_between_members_as_percent_of_their_mean_size": null}, "LDA against r²SCAN+rVV10": {"on_each_member's_sign": {"agree": 2, "disagree": 0}, "on_each_pair's_order": {"agree": 0, "disagree": 0, "too_close_to_tell": 1}, "mean_difference": 0.5, "mean_absolute_difference_as_percent_of_the_mean_size": 1.9, "mean_absolute_difference_in_changes_between_members_as_percent_of_their_mean_size": null}, "HSE06 against r²SCAN+rVV10": {"on_each_member's_sign": {"agree": 2, "disagree": 0}, "on_each_pair's_order": {"agree": 0, "disagree": 0, "too_close_to_tell": 1}, "mean_difference": -5.75, "mean_absolute_difference_as_percent_of_the_mean_size": 22.2, "mean_absolute_difference_in_changes_between_members_as_percent_of_their_mean_size": null}}}, {"quantity": "the polar phase's gap, in eV", "methods_and_checks": ["DFT, from structures that the learned potential PET-MAD proposed. Each semilocal functional has its own relaxations, and any other method is a single point on those of r²SCAN+rVV10. A film is a bulk cell, strained from its own composition's stress-free polar phase. The gap counts a defect's level. The nearest checks against measurements follow. The HSE06 gap, against a film of Hf0.5Zr0.5O2: 6% too high on 1 value (mark 10%). This met our marks."], "members": [{"member": "Hf0.5Zr0.5O2", "r²SCAN+rVV10": 4.32, "r²SCAN": 4.34, "PBEsol": 3.82, "LDA": 3.85, "HSE06": 5.45}, {"member": "HfO2", "r²SCAN+rVV10": 4.36, "r²SCAN": 4.39, "PBEsol": 3.86, "LDA": 3.9, "HSE06": 5.5}, {"member": "ZrO2", "note": "No value, as the polar phase distorted past our own limits for counting it as that phase, or changed its variant."}], "agreement": {"margin": 0.03, "all methods": {"on_each_member's_sign": {"agree": 2, "disagree": 0}, "on_each_pair's_order": {"agree": 1, "disagree": 0}}, "r²SCAN against r²SCAN+rVV10": {"on_each_member's_sign": {"agree": 2, "disagree": 0}, "on_each_pair's_order": {"agree": 1, "disagree": 0}, "mean_difference": 0.025, "mean_absolute_difference_as_percent_of_the_mean_size": 0.6, "mean_absolute_difference_in_changes_between_members_as_percent_of_their_mean_size": 25.0}, "PBEsol against r²SCAN+rVV10": {"on_each_member's_sign": {"agree": 2, "disagree": 0}, "on_each_pair's_order": {"agree": 1, "disagree": 0}, "mean_difference": -0.5, "mean_absolute_difference_as_percent_of_the_mean_size": 11.5, "mean_absolute_difference_in_changes_between_members_as_percent_of_their_mean_size": 0.0}, "LDA against r²SCAN+rVV10": {"on_each_member's_sign": {"agree": 2, "disagree": 0}, "on_each_pair's_order": {"agree": 1, "disagree": 0}, "mean_difference": -0.465, "mean_absolute_difference_as_percent_of_the_mean_size": 10.7, "mean_absolute_difference_in_changes_between_members_as_percent_of_their_mean_size": 25.0}, "HSE06 against r²SCAN+rVV10": {"on_each_member's_sign": {"agree": 2, "disagree": 0}, "on_each_pair's_order": {"agree": 1, "disagree": 0}, "mean_difference": 1.13, "mean_absolute_difference_as_percent_of_the_mean_size": 26.2, "mean_absolute_difference_in_changes_between_members_as_percent_of_their_mean_size": 25.0}}}, {"quantity": "the barrier to uniform reversal by the tetragonal structure, in meV per formula unit", "methods_and_checks": ["DFT, from structures that the learned potential PET-MAD proposed. Each semilocal functional has its own relaxations, and any other method is a single point on those of r²SCAN+rVV10. A film is a bulk cell, strained from its own composition's stress-free polar phase. A barrier is its top over the starting state, so it leaves out the larger climb from any lower structure on the way. Barriers have no measured values. The nearest checks against measurements follow, for r²SCAN+rVV10. The steepest slope of a uniform reversal's energy against its polarisation, on the route where it's least, against the coercive fields along c of (111) HfO2 films with Ce, Y or Zr: 7.7 times as large on 5 values (mark 50%). This missed our marks. Films switch by nuclei and moving walls."], "members": [{"member": "Hf0.5Zr0.5O2", "r²SCAN+rVV10": 31.4, "r²SCAN": 31.9, "PBEsol": 27.8, "LDA": 23.2, "HSE06": 27.7}, {"member": "HfO2", "r²SCAN+rVV10": 47.9, "r²SCAN": 49.5, "PBEsol": 43.3, "LDA": 39.2, "HSE06": 42.8}, {"member": "ZrO2", "note": "No value, as the polar phase distorted past our own limits for counting it as that phase, or changed its variant."}], "agreement": {"margin": 2.0, "all methods": {"on_each_member's_sign": {"agree": 2, "disagree": 0}, "on_each_pair's_order": {"agree": 1, "disagree": 0}}, "r²SCAN against r²SCAN+rVV10": {"on_each_member's_sign": {"agree": 2, "disagree": 0}, "on_each_pair's_order": {"agree": 1, "disagree": 0}, "mean_difference": 1.05, "mean_absolute_difference_as_percent_of_the_mean_size": 2.6, "mean_absolute_difference_in_changes_between_members_as_percent_of_their_mean_size": 6.7}, "PBEsol against r²SCAN+rVV10": {"on_each_member's_sign": {"agree": 2, "disagree": 0}, "on_each_pair's_order": {"agree": 1, "disagree": 0}, "mean_difference": -4.1, "mean_absolute_difference_as_percent_of_the_mean_size": 10.3, "mean_absolute_difference_in_changes_between_members_as_percent_of_their_mean_size": 6.1}, "LDA against r²SCAN+rVV10": {"on_each_member's_sign": {"agree": 2, "disagree": 0}, "on_each_pair's_order": {"agree": 1, "disagree": 0}, "mean_difference": -8.45, "mean_absolute_difference_as_percent_of_the_mean_size": 21.3, "mean_absolute_difference_in_changes_between_members_as_percent_of_their_mean_size": 3.0}, "HSE06 against r²SCAN+rVV10": {"on_each_member's_sign": {"agree": 2, "disagree": 0}, "on_each_pair's_order": {"agree": 1, "disagree": 0}, "mean_difference": -4.4, "mean_absolute_difference_as_percent_of_the_mean_size": 11.1, "mean_absolute_difference_in_changes_between_members_as_percent_of_their_mean_size": 8.5}}}, {"quantity": "the barrier to uniform reversal across the cation planes, in meV per formula unit", "methods_and_checks": ["DFT, from structures that the learned potential PET-MAD proposed. Each semilocal functional has its own relaxations, and any other method is a single point on those of r²SCAN+rVV10. A film is a bulk cell, strained from its own composition's stress-free polar phase. A barrier is its top over the starting state, so it leaves out the larger climb from any lower structure on the way. Barriers have no measured values. The nearest checks against measurements follow, for r²SCAN+rVV10. The steepest slope of a uniform reversal's energy against its polarisation, on the route where it's least, against the coercive fields along c of (111) HfO2 films with Ce, Y or Zr: 7.7 times as large on 5 values (mark 50%). This missed our marks. Films switch by nuclei and moving walls."], "members": [{"member": "Hf0.5Zr0.5O2", "r²SCAN+rVV10": 143.9, "r²SCAN": 149.3, "PBEsol": 138.8, "LDA": 140.4, "HSE06": 158.7}, {"member": "HfO2", "r²SCAN+rVV10": 150.3, "r²SCAN": 155.6, "PBEsol": 144.8, "LDA": 144.7, "HSE06": 163.7}, {"member": "ZrO2", "note": "No value, as the polar phase distorted past our own limits for counting it as that phase, or changed its variant."}], "agreement": {"margin": 2.0, "all methods": {"on_each_member's_sign": {"agree": 2, "disagree": 0}, "on_each_pair's_order": {"agree": 1, "disagree": 0}}, "r²SCAN against r²SCAN+rVV10": {"on_each_member's_sign": {"agree": 2, "disagree": 0}, "on_each_pair's_order": {"agree": 1, "disagree": 0}, "mean_difference": 5.35, "mean_absolute_difference_in_changes_between_members_as_percent_of_their_mean_size": 1.6}, "PBEsol against r²SCAN+rVV10": {"on_each_member's_sign": {"agree": 2, "disagree": 0}, "on_each_pair's_order": {"agree": 1, "disagree": 0}, "mean_difference": -5.3, "mean_absolute_difference_in_changes_between_members_as_percent_of_their_mean_size": 6.3}, "LDA against r²SCAN+rVV10": {"on_each_member's_sign": {"agree": 2, "disagree": 0}, "on_each_pair's_order": {"agree": 1, "disagree": 0}, "mean_difference": -4.55, "mean_absolute_difference_as_percent_of_the_mean_size": 3.1, "mean_absolute_difference_in_changes_between_members_as_percent_of_their_mean_size": 32.8}, "HSE06 against r²SCAN+rVV10": {"on_each_member's_sign": {"agree": 2, "disagree": 0}, "on_each_pair's_order": {"agree": 1, "disagree": 0}, "mean_difference": 14.1, "mean_absolute_difference_as_percent_of_the_mean_size": 9.6, "mean_absolute_difference_in_changes_between_members_as_percent_of_their_mean_size": 21.9}}}, {"quantity": "the barrier on the lowest free path found, in meV per formula unit", "methods_and_checks": ["DFT, from structures that the learned potential PET-MAD proposed. Each semilocal functional has its own relaxations, and any other method is a single point on those of r²SCAN+rVV10. A film is a bulk cell, strained from its own composition's stress-free polar phase. A barrier is its top over the starting state, so it leaves out the larger climb from any lower structure on the way. On a free path the rows of atoms needn't reverse in step, so its barrier depends on the cell's size. The main method is r²SCAN+rVV10. The other methods have only the saddle that is highest in the main one. Barriers have no measured values. The nearest checks against measurements follow, for r²SCAN+rVV10. The steepest slope of a uniform reversal's energy against its polarisation, on the route where it's least, against the coercive fields along c of (111) HfO2 films with Ce, Y or Zr: 7.7 times as large on 5 values (mark 50%). This missed our marks. Films switch by nuclei and moving walls."], "members": [{"member": "Hf0.5Zr0.5O2", "note": "Not every route had a reversed state to search towards.", "r²SCAN+rVV10": 27.9, "r²SCAN": 28.8, "PBEsol": 24.4, "LDA": 21.0, "HSE06": 24.5}, {"member": "HfO2", "r²SCAN+rVV10": 37.2, "r²SCAN": 39.1, "PBEsol": 33.8, "LDA": 29.5, "HSE06": 33.2}, {"member": "ZrO2", "note": "No value, as the polar phase distorted past our own limits for counting it as that phase, or changed its variant."}], "agreement": {"margin": 2.0, "all methods": {"on_each_member's_sign": {"agree": 2, "disagree": 0}, "on_each_pair's_order": {"agree": 1, "disagree": 0}}, "r²SCAN against r²SCAN+rVV10": {"on_each_member's_sign": {"agree": 2, "disagree": 0}, "on_each_pair's_order": {"agree": 1, "disagree": 0}, "mean_difference": 1.4, "mean_absolute_difference_as_percent_of_the_mean_size": 4.3, "mean_absolute_difference_in_changes_between_members_as_percent_of_their_mean_size": 10.8}, "PBEsol against r²SCAN+rVV10": {"on_each_member's_sign": {"agree": 2, "disagree": 0}, "on_each_pair's_order": {"agree": 1, "disagree": 0}, "mean_difference": -3.45, "mean_absolute_difference_as_percent_of_the_mean_size": 10.6, "mean_absolute_difference_in_changes_between_members_as_percent_of_their_mean_size": 1.1}, "LDA against r²SCAN+rVV10": {"on_each_member's_sign": {"agree": 2, "disagree": 0}, "on_each_pair's_order": {"agree": 1, "disagree": 0}, "mean_difference": -7.3, "mean_absolute_difference_as_percent_of_the_mean_size": 22.4}, "HSE06 against r²SCAN+rVV10": {"on_each_member's_sign": {"agree": 2, "disagree": 0}, "on_each_pair's_order": {"agree": 1, "disagree": 0}, "mean_difference": -3.7, "mean_absolute_difference_as_percent_of_the_mean_size": 11.4, "mean_absolute_difference_in_changes_between_members_as_percent_of_their_mean_size": 6.5}}}, {"quantity": "the polarisation that reverses by the tetragonal structure, in μC/cm²", "methods_and_checks": ["DFT, from structures that the learned potential PET-MAD proposed. Each semilocal functional has its own relaxations, and any other method is a single point on those of r²SCAN+rVV10. A film is a bulk cell, strained from its own composition's stress-free polar phase. The nearest checks against measurements follow, for r²SCAN+rVV10. The polarisation by the tetragonal route, against spontaneous ones inferred from Y-doped HfO2 films: 12% off on 3 values (mark 20%). This met our marks. That polarisation, against √3 times the remanent one of (111) HfO2 films with Ce, Y or Zr: 2.1 times as large on 5 values (mark 20%); the changes are 46% off; 2 of 2 go the right way. This missed our marks. A remanent value counts only the part of a film that is polar and switches."], "members": [{"member": "Hf0.5Zr0.5O2", "r²SCAN+rVV10": 49.3, "r²SCAN": 48.9, "PBEsol": 50.0, "LDA": 48.8}, {"member": "HfO2", "r²SCAN+rVV10": 50.9, "r²SCAN": 50.1, "PBEsol": 51.3, "LDA": 52.2}, {"member": "ZrO2", "note": "No value, as the polar phase distorted past our own limits for counting it as that phase, or changed its variant."}], "agreement": {"margin": 0.3, "all methods": {"on_each_member's_sign": {"agree": 2, "disagree": 0}, "on_each_pair's_order": {"agree": 1, "disagree": 0}}, "r²SCAN against r²SCAN+rVV10": {"on_each_member's_sign": {"agree": 2, "disagree": 0}, "on_each_pair's_order": {"agree": 1, "disagree": 0}, "mean_difference": -0.6, "mean_absolute_difference_as_percent_of_the_mean_size": 1.2, "mean_absolute_difference_in_changes_between_members_as_percent_of_their_mean_size": 25.0}, "PBEsol against r²SCAN+rVV10": {"on_each_member's_sign": {"agree": 2, "disagree": 0}, "on_each_pair's_order": {"agree": 1, "disagree": 0}, "mean_difference": 0.55, "mean_absolute_difference_as_percent_of_the_mean_size": 1.1, "mean_absolute_difference_in_changes_between_members_as_percent_of_their_mean_size": 18.8}, "LDA against r²SCAN+rVV10": {"on_each_member's_sign": {"agree": 2, "disagree": 0}, "on_each_pair's_order": {"agree": 1, "disagree": 0}, "mean_difference": 0.4, "mean_absolute_difference_as_percent_of_the_mean_size": 1.8, "mean_absolute_difference_in_changes_between_members_as_percent_of_their_mean_size": 112.5}}}, {"quantity": "the polarisation that reverses across the cation planes, in μC/cm²", "methods_and_checks": ["DFT, from structures that the learned potential PET-MAD proposed. Each semilocal functional has its own relaxations, and any other method is a single point on those of r²SCAN+rVV10. A film is a bulk cell, strained from its own composition's stress-free polar phase. The nearest checks against measurements follow, for r²SCAN+rVV10. The polarisation by the tetragonal route, against spontaneous ones inferred from Y-doped HfO2 films: 12% off on 3 values (mark 20%). This met our marks. That polarisation, against √3 times the remanent one of (111) HfO2 films with Ce, Y or Zr: 2.1 times as large on 5 values (mark 20%); the changes are 46% off; 2 of 2 go the right way. This missed our marks. A remanent value counts only the part of a film that is polar and switches."], "members": [{"member": "Hf0.5Zr0.5O2", "r²SCAN+rVV10": 69.9, "r²SCAN": 70.0, "PBEsol": 69.6, "LDA": 71.4}, {"member": "HfO2", "r²SCAN+rVV10": 69.4, "r²SCAN": 69.7, "PBEsol": 69.0, "LDA": 70.2}, {"member": "ZrO2", "note": "No value, as the polar phase distorted past our own limits for counting it as that phase, or changed its variant."}], "agreement": {"margin": 0.3, "all methods": {"on_each_member's_sign": {"agree": 2, "disagree": 0}, "on_each_pair's_order": {"agree": 0, "disagree": 0, "too_close_to_tell": 1}}, "r²SCAN against r²SCAN+rVV10": {"on_each_member's_sign": {"agree": 2, "disagree": 0}, "on_each_pair's_order": {"agree": 0, "disagree": 0, "too_close_to_tell": 1}, "mean_difference": 0.2, "mean_absolute_difference_as_percent_of_the_mean_size": 0.3, "mean_absolute_difference_in_changes_between_members_as_percent_of_their_mean_size": 40.0}, "PBEsol against r²SCAN+rVV10": {"on_each_member's_sign": {"agree": 2, "disagree": 0}, "on_each_pair's_order": {"agree": 1, "disagree": 0}, "mean_difference": -0.35, "mean_absolute_difference_as_percent_of_the_mean_size": 0.5, "mean_absolute_difference_in_changes_between_members_as_percent_of_their_mean_size": 20.0}, "LDA against r²SCAN+rVV10": {"on_each_member's_sign": {"agree": 2, "disagree": 0}, "on_each_pair's_order": {"agree": 1, "disagree": 0}, "mean_difference": 1.15, "mean_absolute_difference_as_percent_of_the_mean_size": 1.7, "mean_absolute_difference_in_changes_between_members_as_percent_of_their_mean_size": 140.0}}}]}